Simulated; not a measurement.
{"title": "Cl• breaking the Ge–Ge back bond of (*Ge)₃GeCl, on Ge(111), with one H on each top Ge atom", "sort": "a radical's attack on a back bond", "process": "chemical etching, by neutral molecules or atoms in a vacuum, with no ions, light or solvent", "equation": "(*Ge)₃GeCl + Cl(g) → (*Ge)₂GeCl₂ + *Ge•", "notation": "A star marks an atom that is bound to the rest of the solid, a dot a dangling bond, and (g) one molecule or atom in the gas.", "surface": "Ge(111), with one H on each top Ge atom. On the reacting Ge atom, Cl took the place of H.", "molecules": ["Cl, chlorine atom"], "series": [{"series": "A radical breaks one of a surface atom's bonds (the etchant: Cl; the atom's end groups: Cl; the atom's bonds to the solid: 3; the atom that the radical attacks: the reacting one; the kind of bond: one to the solid)", "what_changes": "the surface and its site, and where an atom has unlike bonds the one that breaks", "here": "Ge(111), with one H on each top Ge atom; site 1; (*Ge)₃GeCl; bond to *Ge (a back bond)"}, {"series": "A radical breaks one of a surface atom's bonds (the etchant: Cl; the surface: Ge(111), with one H on each top Ge atom; the site: 1; the atom's end groups at first: Cl; the atom that the radical attacks: the reacting one; the kind of bond: one to the solid; the earlier steps' gas: HCl)", "what_changes": "the number of earlier steps on that atom", "here": "0, (*Ge)₃GeCl, bond to *Ge (a back bond)"}, {"series": "A radical breaks one of a surface atom's bonds (the etchant: X; the surface: Ge(111), with one H on each top Ge atom; the site: 1; the bond: to *Ge (a back bond); the atom's end groups: X; the atom's bonds to the solid: 3; the atom that the radical attacks: the reacting one)", "what_changes": "the halogen X", "here": "Cl"}], "method": {"slab": "The slab was cut from the bulk crystal, with 3 bilayers and an H-capped back. The lowest bilayer and its H are held. For this record DFT relaxed all but the 27 held atoms of the slab's 72 (Ge₅₄H₁₇Cl), in a periodic cell of 12.00 by 12.00 Å at 120° (1.25 nm²) that is 25 Å high.", "dft": "Plane-wave PAW DFT, with a cutoff of 510 eV (around which the plane waves fade out), a 2×2 mesh of k-points shifted from Γ by 0.5 and 0.5 of a step, Gaussian smearing of 0.01 eV and a dipole correction. Each gas is one molecule in a box, at the same cutoff. Structures were converged on r²SCAN+rVV10's own forces, to 0.03 eV/Å unless a doubt says otherwise, by our optimiser, in which a learned potential only chooses the next point. Each energy is then a single point with a search for lower electronic states, magnetic ones included. The values in HSE06-D3(BJ), rev-vdW-DF2 and RPBE are such single points on r²SCAN+rVV10's structures, and not those methods' own minima or saddles. RPBE has no dispersion term, so can put a state that dispersion binds, as it does a large adsorbed molecule, far too high.", "search": "Paths were searched with the potential PET-MAD (PET-MAD-S 1.6, learned from r²SCAN without spin), with D3(BJ) added. From 3 choices of reacting atoms it relaxed 127 poses with the bonds half made, tried to climb from 9 of them to saddles, and drove the bonds from 26 other starts, and found 6 paths, repeats included. 4 of the lowest paths were then tried in DFT. The record gives one that runs downhill from the gas if there is one, and otherwise the lowest, preferring those without side reactions. A lower path, or another reaction altogether, may exist. Any barrier between the gas and the path's start wasn't searched for in DFT. Beside those counts, a second search from 26 new starts, with another learned potential, offered DFT two further paths. The path that is given came from it. Paths that begin after some other reaction were refused. That was so for 12 of the first search's tries, so another reaction may come first. The lowest product was also sought by a second search, from new starts. Products with no other broken bond were also sought from every side of the bond. In a further try DFT led the etchant to the bond along 5 open lines, which PET-MAD had helped to choose. On a line, one of the etchant's atoms was held near points 0.2 Å apart while the rest relaxed roughly, and was then let go. Saddles were sought freely from the humps of any line that ended as asked. Of 5 starts, 3 gave the step's new bonds with no other change, and 2 took the etchant to another atom or bond. That gave no whole path that could be used.", "warnings": "The optimiser's points go through the program's interface for dynamics, which can warn of a trajectory's energy whenever the search jumps to an unrelated structure. A real change of electronic state at a given structure shows against its single point, and is then listed as a doubt."}, "known_errors": ["For five abstractions of H from silanes and germane by H or Br atoms in the gas, whose measured activation energies are 0.03 to 0.22 eV, r²SCAN+rVV10 and HSE06-D3(BJ) gave no barrier, and CCSD(T) on r²SCAN+rVV10's paths was 67% too low, so all missed our mark. The highest step of one atom's removal didn't predict the measured activation energies of eight whole etches of Si and SiO₂, and missed our mark. Three of those, all by halogens or their atoms, had a stage for which no path to a stable product was found, and the other five were off by 0.8 eV on average (about 80%).", "In a random 44 steps with a whole barrier, a harder search from another seed moved that by a mean 0.04 eV (3%), and lowered no highest saddle by over 0.05 eV, but in two it found only a barrier 0.3 or 0.5 eV (5 or 48%) higher. Of eight with a partial or stray path, it lowered one by 1.05 eV (75% of those barriers' mean). Of 11 with no barrier, it gave a saddle in one. ", "Energies are electronic ones, extrapolated to no smearing, with no zero-point, thermal or entropy terms and no spin–orbit coupling. They hold for this slab and coverage, and the slab's size wasn't varied for this case."], "doubts": ["Semilocal DFT spreads an unpaired electron too widely, which usually lowers a radical's barriers, and can remove them.", "Spin–orbit coupling is left out. It lowers a free halogen atom more than a bound one, so energies from the gas are too low, slightly for Cl and most for I.", "Some of these results are doubtful; see the notes after them."], "reacting_bonds": {"mechanism_searched": "The radical binds to the reacting Ge atom, and the bond parts. An attack on the bond's other atom is another step.", "site_and_mechanism": "directly", "bonds_to_form": ["Ge46–Cl73"], "bonds_to_break": ["Ge46–Ge40"]}, "outcome": "No saddle was found, and the barrier is unknown. The atoms were dragged into the product's bonding, and fell out of it when they were let go.", "values": [{"quantity": "barrier", "definition": "No saddle was found, in r²SCAN+rVV10. The other methods didn't test that.", "eV": null}, {"quantity": "reaction energy to the lowest product found", "definition": "The same equation's energy, to the lowest product of a separate search over sites and conformers, which a learned potential proposed and DFT relaxed. No path to that product was calculated. This case's series take this value. Its route or site: directly. In it Ge37 is bonded to Ge28, Ge52 and Ge47; Ge46 is bonded to Cl73, Cl72, Ge39 and Ge40; Cl73 is bonded to Ge46.", "eV": {"r²SCAN+rVV10": -1.23, "HSE06-D3(BJ)": -1.15, "rev-vdW-DF2": -1.34, "RPBE": -0.81}, "agreement": "The slab's 3 methods with dispersion agree on the sign, and span 0.19 eV, or 15% of r²SCAN+rVV10's value. RPBE, without dispersion, has the same sign as r²SCAN+rVV10."}], "states": {"about": "All of these are r²SCAN+rVV10's, unless a key names another method. An atom's number is its place in the cell, and a bonded neighbour is any atom within about 1.3 times the sum of the covalent radii, which at a saddle can be a mere contact. Energies count from the surface before the step, with any arriving gas far away. Stiff vibrations are the harmonic ones above 1300 cm⁻¹, of the atoms around the reacting bonds alone. Bader's charges are left out where their basins were doubtful, and on a slab with covalent bonds between like atoms, where their signs can mislead. Löwdin's are on another scale, and are too positive by the electrons that their orbitals miss, as their mean shows. Atoms' moments are Hirshfeld's. A slab's gap and edges are those of the whole thin slab at its k-points, surface states and underside included, so they aren't the material's own. Those points omit Γ, so they can overstate even the slab's gap, and serve only to compare states. The dipole is the whole cell's, and is positive where its positive end is on top.", "in_order": [{"state": "the surface before the step", "is": "a minimum", "lengths_Å": {"Ge46–Ge40": 2.44}, "stiff_vibrations_per_cm": [2051, 2055], "bonded_neighbours_Å": {"Ge40": "Ge50 2.44, Ge49 2.44, Ge46 2.44, Ge31 2.44", "Ge46": "Cl72 2.20, Ge40 2.44, Ge39 2.44, Ge37 2.44"}, "loewdin_charges_e": {"Ge40": 0.01, "Ge46": 0.32, "mean of all atoms": 0.03}, "gap_eV": {"r²SCAN+rVV10": 1.48, "HSE06-D3(BJ)": 1.82}, "band_edges_from_the_vacuum_eV": {"r²SCAN+rVV10": {"highest_filled": -4.99, "lowest_empty": -3.51}, "HSE06-D3(BJ)": {"highest_filled": -5.16, "lowest_empty": -3.34}}, "dipole_e_Å": -0.2}, {"state": "the arriving gas", "is": "an atom of Cl", "bonded_neighbours_Å": {"Cl73": "none"}, "loewdin_charges_e": {"Cl73": 0.01, "mean of all atoms": 0.01}, "moments_muB": {"molecule": 1.0, "Cl73": 1.0}}, {"state": "the path's start", "is": "a minimum", "energy_eV": -1.38, "lengths_Å": {"Ge46–Cl73": 2.4, "Ge46–Ge40": 2.49}, "stiff_vibrations_per_cm": [2060, 2100], "bonded_neighbours_Å": {"Ge40": "Ge50 2.44, Ge49 2.44, Ge31 2.47, Ge46 2.49", "Ge46": "Cl72 2.25, Cl73 2.40, Ge39 2.49, Ge40 2.49, Ge37 2.56", "Cl73": "Ge46 2.40"}, "loewdin_charges_e": {"Ge40": 0.02, "Ge46": 0.44, "Cl73": -0.38, "mean of all atoms": 0.03}, "gap_eV": {"r²SCAN+rVV10": 0.0, "HSE06-D3(BJ)": 0.0}, "dipole_e_Å": -0.66}, {"state": "the path's end", "is": "no minimum, but the point to which the atoms were dragged", "energy_eV": -1.34, "lengths_Å": {"Ge46–Cl73": 2.21, "Ge46–Ge40": 3.11}}]}, "structures": {"about": "Positions in Å of the reacting groups and the atoms that hold them, with the vacuum along +z. The minima and saddles are r²SCAN+rVV10's. The slab is periodic in its plane, so two bonded atoms may be printed a cell apart.", "the path's start": "Ge31 5.98 8.08 11.69; Ge37 2.15 7.99 14.07; Ge39 4.02 4.60 14.16; Ge40 6.03 8.07 14.16; Ge46 4.14 6.85 15.22; Ge49 8.07 6.94 14.88; Ge50 6.01 10.41 14.86; Cl72 2.99 7.51 17.04; Cl73 5.68 5.96 16.82"}, "notes_on_the_results": {"doubts": ["The program warned of the electronic state or energy of the lowest product (changed spin).", "The program warned of the lowest product in RPBE (changed spin).", "One of the potential's lowest adsorbed complexes reacted as DFT relaxed it, by this step or another, so there may be a way with no barrier.", "In the path's start the total moment doesn't fit the number of electrons, since levels are partly filled over the k-points. That is no true spin state of one reacting site."]}, "run_times": ["r²SCAN+rVV10 relaxation, with the learned potential PET-MAD choosing the steps, 6 runs (72 to 73 atoms): 47 to 1,082 s each on 16 vCPUs (AMD EPYC, Intel Xeon).", "r²SCAN+rVV10 single point, with a search for lower electronic states, 8 runs (72 to 73 atoms): 178 to 457 s each on 16 vCPUs (AMD EPYC, Intel Xeon).", "search for the step's paths with the learned potential PET-MAD and D3(BJ) (73 atoms): 4,847 s on 16 vCPUs (AMD EPYC).", "starts for a second search with the learned potential PET-MAD and D3(BJ) (73 atoms): 187 s on 8 vCPUs (AMD EPYC).", "searches for saddles and their ends with a learned potential, and not DFT (73 atoms): 57 s on one shared H100.", "single points on a second search's paths with the learned potential PET-MAD and D3(BJ) (73 atoms): 63 s on 4 vCPUs (AMD EPYC).", "r²SCAN+rVV10 relaxation of a molecule in the DFT code, with the learned potential PET-MAD choosing the steps (1 atoms): 75 s on 8 vCPUs (AMD EPYC).", "r²SCAN+rVV10 single point of a molecule in the DFT code, with a search for lower electronic states (1 atoms): 127 s on 8 vCPUs (AMD EPYC).", "r²SCAN+rVV10 search for saddles and their ends in the DFT code, with the learned potential PET-MAD choosing the steps, 2 runs (73 atoms): 2,761 to 15,021 s each on 16 vCPUs (Intel Xeon).", "search for the lowest product with the learned potential PET-MAD and D3(BJ) (73 atoms): 125 s on 16 vCPUs (AMD EPYC).", "first guesses at the step's saddles with the learned potential PET-MAD and D3(BJ) (73 atoms): 107 s on 16 vCPUs (Intel Xeon).", "relaxations with a learned potential, and not DFT (73 atoms): 22 s on one shared H100.", "checks of the proposed structures with the learned potential PET-MAD and D3(BJ) (73 atoms): 13 s on 8 vCPUs (Intel Xeon).", "rev-vdW-DF2 single point, with a search for lower electronic states, 3 runs (72 to 73 atoms): 115 to 232 s each on 16 vCPUs (Intel Xeon).", "RPBE single point, with a search for lower electronic states, 3 runs (72 to 73 atoms): 72 to 408 s each on 16 vCPUs (AMD EPYC, Intel Xeon).", "HSE06-D3(BJ) single point, with a search for lower electronic states, 3 runs (72 to 73 atoms): 21 to 29 s each on one H100.", "rev-vdW-DF2 single point of a molecule in the DFT code, with a search for lower electronic states (1 atoms): 102 s on 8 vCPUs (AMD EPYC).", "RPBE single point of a molecule in the DFT code, with a search for lower electronic states (1 atoms): 35 s on 8 vCPUs (AMD EPYC).", "HSE06-D3(BJ) single point of a molecule in the DFT code, with a search for lower electronic states (1 atoms): 33 s on 8 vCPUs (AMD EPYC).", "r²SCAN+rVV10 force constants by finite differences in the DFT code (1 atoms): 80 s on 8 vCPUs (AMD EPYC).", "r²SCAN+rVV10 force constants by finite differences in the DFT code, 2 runs (72 to 73 atoms): 673 to 5,878 s each on 16 vCPUs (AMD EPYC, Intel Xeon).", "search for open lines to the bond with the learned potential PET-MAD and D3(BJ) (73 atoms): 678 s on 16 vCPUs (AMD EPYC).", "r²SCAN+rVV10 search for a direct attack in the DFT code, with the learned potential PET-MAD choosing the steps, 5 runs (73 atoms): 1,625 to 5,028 s each on 16 vCPUs (Intel Xeon).", "search for an intact product with the learned potential PET-MAD and D3(BJ) (73 atoms): 231 s on 16 vCPUs (AMD EPYC)."]}